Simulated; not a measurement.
{"formula": "AgInSnSe4", "space_group": "I-4", "property": "dielectric response", "method": {"name": "r²SCAN perturbation theory for the field, and r²SCAN+rVV10 finite displacements for the vibrations, at 0 K", "program": "dft", "known_error": "In our tests against measurements, in r²SCAN, electronic permittivities over 5, in transition metals' compounds, were typically 16% too high (12 crystals), and static ones under 20 in those compounds were 13% off (10, mostly measured at room temperature)."}, "notes": ["In our tests on crystals that have gaps under 1.5 eV and no Pb or Bi, the electronic permittivity was up to 40% off.", "The indices and the reflectance, at normal incidence, hold well below the gap and above the vibrations, and the polarisability is by Clausius and Mossotti's relation. A single permittivity is a mean over directions, and the single index and the reflectance follow from the mean electronic permittivity. The principal indices are listed lowest first, and the birefringence is their spread.", "Tensors have x along a and y in the plane of a and b, and a Born tensor is that of the atom at its site's listed position, with a row for each direction of the field.", "The listed frequencies are harmonic, at Γ and transverse, with each degenerate set given once. Stability away from Γ wasn't calculated.", "The static permittivity is for a cell that keeps its shape, so it leaves out any part from a piezoelectric strain.", "The values leave out spin–orbit coupling.", "The remaining notes are on the crystal's structure and ground state.", "r²SCAN+rVV10 puts Cu's and Ag's filled d levels too high, so such a compound's gap is typically 0.6 to 1.1 eV too narrow, and can close."], "caution": "Some of these results are doubtful; see the notes after them.", "structure": {"cell": {"a": 5.866, "c": 11.311}, "sites": [["Ag", "2a", 0, 0, 0], ["In", "2c", 0, 0.5, 0.25], ["Sn", "2b", 0, 0, 0.5], ["Se", "8g", 0.218, 0.2672, 0.6374]], "relaxed_in": "r²SCAN+rVV10", "starting_structure": "a calculated one from the Materials Project"}, "values": {"static_permittivity": 10.9, "electronic_permittivity": 7.87, "ionic_permittivity": 3.06, "refractive_index": 2.8, "principal_refractive_indices": [2.799, 2.799, 2.816], "birefringence": 0.017, "reflectance_below_the_gap": 0.225, "electronic_polarisability_Å3_per_formula_unit": 32.3, "static_permittivity_tensor": [[10.4, 0, 0], [0, 10.4, 0], [0, 0, 11.9]], "electronic_permittivity_tensor": [[7.83, 0, 0], [0, 7.83, 0], [0, 0, 7.93]], "born_charges_e": [{"site": "Ag", "mean": 1.1, "tensor": [[1.16, -0.05, 0], [0.05, 1.16, 0], [0, 0, 0.97]]}, {"site": "In", "mean": 2.89, "tensor": [[2.78, -0.53, 0], [0.53, 2.78, 0], [0, 0, 3.1]]}, {"site": "Sn", "mean": 3.04, "tensor": [[2.9, 0.79, 0], [-0.79, 2.9, 0], [0, 0, 3.31]]}, {"site": "Se", "mean": -1.76, "tensor": [[-2.08, -0.25, -0.67], [-0.15, -1.34, 0.15], [-0.61, 0.36, -1.85]]}], "infrared_active_frequencies_cm-1": [44, 58, 79, 95, 136, 147, 185, 206, 226, 239], "permittivity_that_each_adds": [0.18, 0.21, 0.05, 0.29, 0.48, 0.28, 0.38, 0.67, 0.34, 0.17], "other_optical_frequencies_cm-1": [126, 167, 195], "highest_polar_longitudinal_frequency_cm-1": 249}, "ground_state": {"method": "r²SCAN+rVV10", "program": "dft", "energy_above_hull_meV_per_atom": 6, "magnetic_order": "none"}, "notes_on_the_results": {"notes": ["The least direct gap is only 1.06 eV in r²SCAN+rVV10, whose gaps are usually too narrow, so the electronic permittivity and the figures that grow with it may be too large. In our tests r²SCAN's ε∞ was 7% above measurement in GaAs, but 29% in Cu₂O, whose band edge has d states.", "Of the 3.06 that the ions add to the mean permittivity, 0.67 comes from the vibration at 206 cm⁻¹ (kinetic energy 55% Se and 43% In), 0.48 from that at 136 cm⁻¹ (62% Se and 33% Ag) and 0.38 from that at 185 cm⁻¹ (72% Se and 28% In). The lowest vibration that adds 0.1 or more is at 44 cm⁻¹ (47% Ag, 38% Se and 15% In), and adds 0.18. The polar vibrations' mean frequency, weighted by what each adds and taken over inverse squares, is 106 cm⁻¹.", "The lowest optical vibration's kinetic energy is 47% Ag, 38% Se and 15% In, and the highest one's 55% Se and 44% Sn."]}, "run_times": {"this_property": ["r²SCAN+rVV10 finite-difference Γ-point phonons with their ground state (7 atoms, 128 k-points): 70 s on 16 vCPUs (Intel Xeon).", "r²SCAN DFPT permittivity and Born charges with their ground state (7 atoms, 128 k-points, 432-point k-mesh for the density and further k-points of its own for the field's response): 3.4 min on 4 vCPUs (AMD EPYC 9R45).", "Together these used 32 vCPU-minutes."]}}